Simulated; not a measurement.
{"material": "amorphous SiO₂/largely crystalline HfO₂ with an oxide layer of 50% Ga and 50% Ta", "family": "dipole layers between amorphous silica and largely crystalline hafnia", "design": {"dopant": "Ta", "codopant": "Ga", "share": 50}, "added_cations_1e14_per_cm2": {"Ga": 3.63, "Ta": 3.63}, "method": "Learned potentials made this structure. NEP89 quenched the two films, and PET-MAD relaxed them, and then, with every mass set to 25 u, melted the middle of the stack at 5000 K, held it at 3200 K for 4.5 ps, cooled it to 1400 K in 9 ps and then to 100 K, and relaxed it. r²SCAN at 500 eV (PAW, Γ point, dipole correction) then relaxed it for up to 12 steps, towards 0.12 eV/Å. Atoms tagged 0 stayed where the potentials put them, and those tagged 2 moved as one body. The undoped stacks' and crystalline oxides' values were calculated beforehand in the DFT code, with the same PAW files. A threshold shift is the vacuum step of a blank, which is the same stack with a layer of HfO₂, less this stack's.", "check_against_measurements": "This method missed its check: for six elements, differences between mean shifts were 0.32 V off, where 0.25 was allowed and predicting no change gives 0.44. That supports a large change's direction, and not its size. The other quantities are unchecked. No measured shift was compared for Ga.", "limits": "There is no silicon channel, gate metal or fixed charge, and the layer was put at the interface by hand. The potentials have no explicit long-range electrostatics. PET-MAD's energies favour large dipoles more than r²SCAN's do, so it probably exaggerates differences between layers. The slab's free faces can set its gap. The melt's height is fixed by an assumed volume for each oxide, which the added thickness mostly repeats.", "note": "This is one small glass. Its step scatters from glass to glass by 0.6 to 1.2 V, depending on the layer, so only the mean of many is a prediction. A state's shares are as the DFT code divides it among the atoms, and another division would give other shares.", "zero_of_the_shifts": "The blank only adds HfO₂ to HfO₂, which should shift nothing, yet its vacuum step lies 0.26 ± 0.05 V from that of the stack with no layer, for an unknown cause. So the zero of these shifts is unsure by about that much, and those from the blank were mostly more negative than the measured ones.", "threshold_shift_of_all_cells_V": {"mean": 0.022, "standard_error": 0.058, "cells": 127, "mean_from_the_stack_with_no_layer": 0.29}, "r2SCAN": {"vacuum_step_hafnia_less_silica_eV": -1.546, "slab_gap_eV": 4.16, "highest_filled_state_shares": {"Si": 0.0, "O": 0.95, "Hf": 0.03, "Ga": 0.01, "Ta": 0.0}, "lowest_empty_state_shares": {"Si": 0.0, "O": 0.33, "Hf": 0.07, "Ga": 0.01, "Ta": 0.59}, "threshold_shift_V": 0.694, "largest_force_left_eV_per_angstrom": 0.1, "dopants": {"Ga": {"effective_coordination_number": 3.78, "oxygen_bond_angstrom": 1.84, "share_of_its_oxygens_on_Si": 0.56, "share_of_its_oxygens_on_Hf": 0.44}, "Ta": {"effective_coordination_number": 5.29, "oxygen_bond_angstrom": 1.956, "share_of_its_oxygens_on_Si": 0.14, "share_of_its_oxygens_on_Hf": 0.81}}, "Si_O_Si_bridges": 42, "oxygens_on_one_Si": 12, "O_O_bonds": 0}, "structure_from_the_learned_potentials": {"cell_angstrom": [10.5, 10.5, 29.0], "elements": "Si O Si O O O O O O Si O O O O Si Si O Si O Si O O O O Si O Si Si O O Si O O Si Si Si O O O Si O Si O O O Si Si Si Si O O O O O O O O O O O Si Si O O Si O O Si O O O O O O O Hf Hf O O Hf O O O Hf O O Hf O Hf O O Hf O Hf O O Hf Hf O O Hf O O Hf O O O O Hf Hf Hf O O O O O Hf O Hf O O O O O O O O Hf Hf O O O Hf Hf Hf O O O O O O Hf Hf O O O O O O O Ga O Ga O O O O Ta Ta O Ga Ta O O Ga Ta O O", "tags": "000101000011010100011110011110011111011001010010000110010001110111100011112121111121212121212111112212112121222211122122222112111221221212221222111111111111111111111111", "positions_angstrom": [[9.522, 5.212, 6.534], [1.116, 10.161, 7.744], [8.882, 2.516, 6.527], [4.554, 7.466, 13.229], [2.77, 6.05, 5.701], [9.414, 1.643, 13.365], [8.828, 3.955, 5.75], [6.67, 3.954, 9.1], [2.35, 8.626, 5.819], [1.227, 9.735, 6.154], [6.842, 2.942, 15.126], [5.99, 6.733, 10.608], [7.623, 1.512, 6.26], [2.46, 8.601, 11.571], [9.323, 7.994, 6.473], [3.162, 4.477, 9.292], [2.025, 3.406, 5.439], [4.542, 7.228, 8.984], [2.175, 1.933, 7.489], [4.905, 8.284, 14.559], [8.527, 0.886, 10.955], [0.625, 1.856, 9.514], [6.938, 0.968, 13.108], [5.944, 7.46, 8.165], [6.15, 8.318, 6.786], [4.195, 10.449, 11.835], [7.273, 7.686, 10.811], [9.919, 7.836, 9.631], [2.667, 0.183, 9.711], [8.635, 5.38, 7.901], [1.447, 2.0, 6.032], [8.256, 7.688, 14.955], [6.016, 2.231, 10.987], [7.713, 8.528, 13.742], [0.346, 2.425, 13.354], [0.408, 3.296, 10.295], [1.71, 0.561, 5.311], [4.141, 3.212, 9.573], [4.367, 8.601, 9.876], [3.375, 7.465, 6.269], [9.518, 6.581, 5.691], [8.421, 0.675, 12.561], [7.717, 8.217, 6.366], [3.917, 5.857, 9.715], [3.365, 7.484, 7.895], [2.111, 4.739, 6.415], [1.278, 7.679, 12.201], [8.258, 4.146, 8.876], [6.875, 0.624, 7.426], [3.033, 4.495, 7.71], [9.944, 7.774, 7.979], [8.678, 9.645, 13.078], [0.598, 3.015, 11.886], [5.924, 9.937, 6.878], [8.842, 2.826, 8.125], [9.778, 9.421, 9.951], [4.935, 7.755, 5.814], [0.576, 4.932, 6.913], [10.242, 9.147, 5.785], [0.46, 7.335, 10.783], [8.377, 10.202, 9.85], [5.678, 2.706, 9.515], [5.98, 1.523, 8.418], [8.546, 7.065, 10.071], [3.417, 9.599, 10.708], [9.435, 4.05, 10.09], [7.169, 9.255, 10.437], [1.67, 0.915, 8.642], [10.326, 1.927, 6.155], [8.086, 10.448, 8.271], [1.685, 4.266, 9.932], [1.369, 6.333, 13.072], [3.027, 4.294, 14.284], [10.092, 6.35, 18.243], [1.378, 4.745, 23.684], [8.465, 10.351, 18.137], [8.383, 6.19, 22.154], [8.363, 9.029, 19.824], [8.453, 1.185, 19.967], [10.116, 7.892, 19.574], [7.488, 3.198, 17.795], [1.384, 1.232, 19.978], [6.626, 2.354, 21.678], [10.102, 2.543, 19.543], [1.372, 2.302, 23.621], [4.818, 6.468, 19.964], [3.127, 3.598, 23.26], [1.459, 6.442, 19.898], [6.628, 3.604, 23.265], [1.248, 3.785, 19.703], [4.881, 9.996, 23.681], [3.026, 2.638, 19.564], [10.125, 7.597, 21.663], [3.137, 7.832, 19.532], [8.181, 5.248, 16.333], [6.541, 0.644, 18.477], [6.416, 0.934, 15.151], [4.858, 3.861, 14.572], [6.631, 10.324, 21.868], [8.384, 10.002, 23.679], [6.736, 2.392, 19.551], [3.131, 5.068, 21.869], [2.964, 4.068, 18.072], [6.715, 7.802, 19.486], [10.128, 10.324, 21.857], [5.061, 3.731, 19.35], [3.126, 2.347, 21.673], [10.147, 1.173, 18.04], [4.881, 0.939, 22.159], [10.131, 8.851, 23.247], [1.379, 0.936, 22.146], [10.12, 2.351, 21.667], [4.756, 1.883, 14.012], [3.131, 6.476, 18.002], [8.329, 6.486, 20.03], [8.379, 2.309, 23.63], [4.881, 6.187, 22.157], [1.487, 1.272, 13.696], [3.132, 8.85, 23.251], [6.641, 7.602, 21.672], [3.135, 7.596, 21.668], [3.133, 10.32, 21.86], [4.875, 4.748, 23.689], [8.101, 0.917, 16.217], [7.359, 8.501, 17.602], [1.381, 7.554, 23.616], [4.736, 1.27, 19.985], [8.422, 5.115, 18.474], [8.504, 3.273, 16.105], [8.391, 7.558, 23.629], [6.63, 5.075, 21.875], [1.381, 8.989, 19.78], [8.379, 0.943, 22.152], [1.38, 6.182, 22.15], [1.302, 10.38, 18.233], [4.874, 2.305, 23.634], [6.534, 6.119, 18.14], [4.886, 7.555, 23.627], [8.38, 4.753, 23.685], [10.13, 5.069, 21.865], [1.308, 10.207, 16.071], [6.636, 8.852, 23.257], [10.126, 3.598, 23.256], [1.382, 9.996, 23.671], [7.338, 7.526, 12.476], [3.071, 1.279, 18.061], [0.136, 3.606, 14.467], [5.088, 0.252, 16.465], [5.762, 4.749, 13.104], [3.605, 9.285, 14.697], [7.183, 7.069, 16.335], [10.092, 3.884, 17.832], [5.523, 6.288, 12.321], [5.039, 9.012, 19.474], [10.151, 9.156, 17.965], [5.405, 7.36, 15.773], [0.853, 8.815, 13.421], [4.62, 0.07, 18.279], [1.894, 10.04, 14.391], [6.275, 9.279, 14.258], [1.425, 5.088, 14.478], [4.637, 5.217, 18.16], [8.409, 3.752, 19.978], [5.049, 4.622, 16.471], [5.233, 1.322, 12.298], [1.256, 5.204, 18.144], [3.128, 9.287, 18.016], [1.267, 5.449, 16.305]]}, "structure_after_r2SCAN": {"cell_angstrom": [10.5, 10.5, 29.0], "elements": "Si O Si O O O O O O Si O O O O Si Si O Si O Si O O O O Si O Si Si O O Si O O Si Si Si O O O Si O Si O O O Si Si Si Si O O O O O O O O O O O Si Si O O Si O O Si O O O O O O O Hf Hf O O Hf O O O Hf O O Hf O Hf O O Hf O Hf O O Hf Hf O O Hf O O Hf O O O O Hf Hf Hf O O O O O Hf O Hf O O O O O O O O Hf Hf O O O Hf Hf Hf O O O O O O Hf Hf O O O O O O O Ga O Ga O O O O Ta Ta O Ga Ta O O Ga Ta O O", "tags": "000101000011010100011110011110011111011001010010000110010001110111100011112121111121212121212111112212112121222211122122222112111221221212221222111111111111111111111111", "positions_angstrom": [[9.522, 5.212, 6.534], [1.116, 10.161, 7.744], [8.882, 2.516, 6.527], [4.405, 7.491, 12.987], [2.77, 6.05, 5.701], [9.305, 1.66, 13.311], [8.828, 3.955, 5.75], [6.67, 3.954, 9.1], [2.35, 8.626, 5.819], [1.227, 9.735, 6.154], [6.712, 2.98, 14.906], [5.916, 6.755, 10.442], [7.623, 1.512, 6.26], [2.344, 8.631, 11.471], [9.323, 7.994, 6.473], [3.133, 4.478, 9.291], [2.025, 3.406, 5.439], [4.542, 7.228, 8.984], [2.175, 1.933, 7.489], [4.768, 8.302, 14.319], [8.503, 0.926, 10.879], [0.613, 1.847, 9.512], [6.847, 0.966, 12.981], [5.944, 7.46, 8.165], [6.15, 8.318, 6.786], [4.12, 10.415, 11.826], [7.2, 7.69, 10.734], [9.868, 7.817, 9.608], [2.686, 0.22, 9.689], [8.635, 5.38, 7.901], [1.447, 2.0, 6.032], [8.167, 7.771, 14.822], [5.992, 2.238, 10.95], [7.592, 8.547, 13.583], [0.239, 2.433, 13.299], [0.379, 3.297, 10.269], [1.71, 0.561, 5.311], [4.13, 3.227, 9.556], [4.338, 8.614, 9.853], [3.375, 7.465, 6.269], [9.518, 6.581, 5.691], [8.339, 0.693, 12.472], [7.717, 8.217, 6.366], [3.84, 5.876, 9.75], [3.365, 7.484, 7.895], [2.111, 4.739, 6.415], [1.196, 7.668, 12.105], [8.258, 4.146, 8.876], [6.875, 0.624, 7.426], [3.033, 4.495, 7.71], [9.944, 7.774, 7.979], [8.579, 9.65, 12.931], [0.52, 3.064, 11.864], [5.924, 9.937, 6.878], [8.842, 2.826, 8.125], [9.744, 9.394, 9.975], [4.935, 7.755, 5.814], [0.576, 4.932, 6.913], [10.242, 9.147, 5.785], [0.419, 7.26, 10.7], [8.36, 10.196, 9.837], [5.665, 2.72, 9.484], [5.98, 1.523, 8.418], [8.484, 7.064, 10.027], [3.372, 9.594, 10.667], [9.417, 4.062, 10.083], [7.125, 9.268, 10.392], [1.67, 0.915, 8.642], [10.326, 1.927, 6.155], [8.086, 10.448, 8.271], [1.66, 4.255, 9.918], [1.339, 6.326, 12.962], [2.833, 4.172, 14.132], [9.939, 6.476, 17.978], [1.232, 4.874, 23.393], [8.314, 10.483, 17.87], [8.237, 6.319, 21.863], [8.196, 9.154, 19.571], [8.316, 1.307, 19.68], [9.933, 8.019, 19.296], [7.424, 3.269, 17.529], [1.242, 1.353, 19.694], [6.48, 2.484, 21.387], [9.951, 2.659, 19.258], [1.225, 2.431, 23.331], [4.69, 6.588, 19.675], [2.98, 3.727, 22.97], [1.332, 6.547, 19.608], [6.482, 3.734, 22.974], [1.1, 3.899, 19.442], [4.735, 10.125, 23.39], [2.888, 2.755, 19.28], [9.978, 7.726, 21.372], [2.996, 7.954, 19.245], [8.061, 5.308, 16.047], [6.384, 0.791, 18.205], [6.288, 0.964, 14.976], [4.699, 3.847, 14.368], [6.485, 10.454, 21.577], [8.237, 10.131, 23.388], [6.598, 2.53, 19.261], [2.985, 5.198, 21.578], [2.828, 4.217, 17.842], [6.569, 7.923, 19.216], [9.981, 10.453, 21.566], [4.94, 3.853, 19.065], [2.979, 2.476, 21.382], [10.014, 1.307, 17.747], [4.735, 1.068, 21.868], [9.984, 8.98, 22.956], [1.232, 1.065, 21.855], [9.973, 2.48, 21.376], [4.614, 1.871, 13.878], [3.03, 6.627, 17.709], [8.173, 6.605, 19.739], [8.233, 2.438, 23.339], [4.735, 6.316, 21.866], [1.385, 1.287, 13.567], [2.986, 8.979, 22.96], [6.495, 7.732, 21.381], [2.988, 7.725, 21.377], [2.986, 10.45, 21.569], [4.729, 4.877, 23.398], [7.985, 0.932, 15.976], [7.18, 8.631, 17.351], [1.234, 7.683, 23.325], [4.575, 1.399, 19.708], [8.293, 5.216, 18.188], [8.414, 3.372, 15.802], [8.244, 7.688, 23.338], [6.484, 5.204, 21.584], [1.215, 9.089, 19.514], [8.232, 1.072, 21.861], [1.234, 6.311, 21.859], [1.145, 10.485, 17.984], [4.727, 2.434, 23.344], [6.41, 6.226, 17.843], [4.74, 7.684, 23.336], [8.234, 4.882, 23.395], [9.983, 5.198, 21.574], [1.148, 10.21, 15.861], [6.49, 8.981, 22.966], [9.98, 3.728, 22.966], [1.235, 10.125, 23.38], [7.22, 7.496, 12.373], [2.928, 1.417, 17.769], [-0.033, 3.607, 14.413], [4.918, 0.269, 16.228], [5.481, 4.7, 12.814], [3.465, 9.271, 14.513], [7.024, 7.15, 16.12], [9.973, 4.013, 17.576], [5.256, 6.249, 12.062], [4.89, 9.137, 19.214], [9.981, 9.285, 17.713], [5.259, 7.364, 15.524], [0.693, 8.795, 13.274], [4.464, 0.189, 18.035], [1.765, 10.031, 14.204], [6.138, 9.288, 14.049], [1.313, 5.093, 14.341], [4.499, 5.344, 17.88], [8.269, 3.884, 19.713], [4.907, 4.684, 16.214], [5.136, 1.319, 12.188], [1.102, 5.314, 17.924], [2.962, 9.417, 17.779], [1.147, 5.59, 16.092]]}, "run_times": ["melt and quench of 2 cells with the learned potential PET-MAD, 64 runs (168 atoms): 1,980 to 5,431 s each on 4 vCPUs (AMD EPYC, Intel Xeon).", "r²SCAN relaxation, 128 runs (168 atoms): 87 to 1,129 s each on 16 vCPUs (AMD EPYC, Intel Xeon).", "HSE06 single point, 4 runs (168 atoms): 411 to 964 s each on 16 vCPUs (AMD EPYC, Intel Xeon)."]}